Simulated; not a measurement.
{"formula": "ErMn6Sn6", "space_group": "P6/mmm", "property": "magnetic ground state among collinear orders", "method": {"name": "r²SCAN", "program": "our DFT code", "known_error": "On metals of V to Ni other than oxides and halides in our tests, it told rightly whether a magnet has a net moment or is an antiferromagnet in 82 of 96, made strong magnets' net moments 14% too large on average, and gave moments to 13 of 22 that have no magnetic order. Its competing phases and elements may have used one too. Put on one zero, their energies agreed within 0.13 meV per atom in nine of ten, but about one magnetic run in fifty ended in another state."}, "notes": ["The moments are spins alone, and a site's is that within a sphere whose radius is about 0.4 of its atom's shortest bond.", "A label such as Sn2 counts that element's sites, in the structure's order.", "The values with spin–orbit coupling rest on a further run, with no atom moved and the spins started along c. All the others leave it out. That run, and the one without it on the same k-points, are VASP's in r²SCAN, since our DFT code can't add it with our PAW files that hold 4f electrons in the core. VASP's hold them there too.", "Er is calculated as trivalent, with its 4f electrons held in the core, so their moment and levels are left out. Its PAW file is pslibrary's, regenerated with an added f projector that was set by agreement with VASP.", "The ground state's values with spin–orbit coupling are our DFT code's without it, plus the changes that VASP finds in r²SCAN, since our DFT code can't add it with our PAW files that hold 4f electrons in the core.", "r²SCAN can give a metal moments that are too large, or that the real one lacks, and can choose the wrong order.", "r²SCAN's large moments on Mn made several metals' volumes over 5% too large in our tests."], "caution": "Some of these results are doubtful; see the notes after them.", "structure": {"cell": {"a": 5.632, "c": 9.073}, "sites": [["Er", "1a", 0, 0, 0], ["Mn", "6i", 0.5, 0, 0.2468], ["Sn", "2c", "1/3", "2/3", 0], ["Sn", "2d", "1/3", "2/3", 0.5], ["Sn", "2e", 0, 0, 0.3376]], "relaxed_in": "r²SCAN", "starting_structure": "a calculated one from the Materials Project"}, "values": {"magnetic_order_without_4f_moments": "antiferromagnetic", "kind_of_order_is_decided_in_this_method": true, "net_moment_without_4f_moments_μB_per_formula_unit": 0.0, "site_moments_without_4f_moments_μB": {"Mn": [3.63, -3.63, 3.55, -3.55], "Sn2": [0.08, -0.08]}, "with_spin_orbit": {"sizes_of_spin_moments_without_4f_moments_μB": {"Mn": 3.58}, "net_spin_moment_without_4f_moments_μB_per_formula_unit": 0.07}, "without_it_on_the_same_k_points": {"sizes_of_spin_moments_without_4f_moments_μB": {"Mn": 3.58}, "net_spin_moment_without_4f_moments_μB_per_formula_unit": 0.0}, "list_of_orders": [{"order": "spins opposed in none of the Mn–Mn pairs at 2.83 Å, all at 4.50 Å and none at 4.62 Å", "energy_meV_per_magnetic_atom": -0.6}, {"order": "parallel spins", "energy_meV_per_magnetic_atom": 0}, {"order": "the ground state's order (spins opposed in 1/3 of the Mn–Mn pairs at 2.83 Å, 2/3 at 4.50 Å and 1/3 at 4.62 Å)", "energy_meV_per_magnetic_atom": 3.1}, {"order": "spins opposed in none of the Mn–Mn pairs at 2.83 Å, all at 4.50 Å and all at 4.62 Å", "energy_meV_per_magnetic_atom": 23}]}, "measured": ["The measured magnetic order is ferrimagnetic, with the Er moments opposite to the Mn moments, at 5 K, by neutron diffraction, on a single crystal (Fruhling et al., arXiv:2401.17449, 2024). The calculation holds the 4f electrons of Er in the core, and so leaves out their moments. Where those moments order, they can change the other spins' order too, so the calculated order may be one that the real crystal has only when it is warmer.", "The measured ordered moment of its Er atoms is 8 μB, at 5 K, by neutron diffraction, on a single crystal (Fruhling et al., arXiv:2401.17449, 2024). The calculation holds the 4f electrons of Er in the core, and so leaves out their moments.", "The measured ordered moment of its Mn atoms is 2.33 μB, the larger of two nearly equal moments, at 5 K, by neutron diffraction, on a single crystal (Fruhling et al., arXiv:2401.17449, 2024).", "A real order can be non-collinear, or repeat over a longer distance than any of the few arrangements that are calculated.", "An ordered moment that is measured by neutrons includes the orbital part, and in an antiferromagnet is lowered by zero-point fluctuations of the spins, while a calculated one is the spin within a sphere."], "ground_state": {"method": "r²SCAN", "program": "our DFT code", "energy_above_hull_meV_per_atom": 1}, "notes_on_the_results": {"notes": ["By their coarse meshes of k-points, the list's energies can be several meV off.", "Spins are opposed in 1/3 of the Mn–Mn pairs at 2.82 Å. The spins form (101) layers 2.1 Å apart, two up and two down.", "This is the lowest state found from 14 collinear starts. The list's distances and energies, per Mn, are from rougher runs with fewer k-points, on the structure relaxed from parallel spins. With the two compared states relaxed and with the full k-points, this state lies 4.3 meV per Mn below parallel spins. The order that is lowest in the list ends 4.8 meV per Mn above this one. The list leaves out further states, from +24 up.", "In its magnetic order, a distortion strains the crystal by up to 0.5% and shifts atoms by up to 0.03 Å, which is averaged out in the structure that is given."]}}